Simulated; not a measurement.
{"formula": "BaTi4(PO4)6", "space_group": "R-3", "property": "surface energy and band edges", "of": {"face": "(1 0 -1 1)", "termination": "O, with O at 1.06 Å, PO2 at 1.19 Å and Ti at 1.94 Å beneath it as cut"}, "method": {"name": "r²SCAN on a slab, with HSE06 for the band edges that are marked so", "program": "dft", "known_error": "In our tests on ten faces, ionisation energies were on average 0.4 eV off in HSE06 and 0.8 in r²SCAN, and up to 1.1 and 1.7 too low (MgO), and seven faces' affinities 0.3 and 0.4 eV off on average, and up to 0.9 and 1.2; the surface energy is untested."}, "notes": ["The band edges are the crystal's own, and leave out the face's states in the gap.", "The cut isn't flat, but goes round some atoms.", "The cut breaks 8.9 Ti–O (1.88 to 2.01 Å) bonds per nm², for the two new faces together.", "The slab is bare and stoichiometric. A learned potential (PET-OMat) chose its cut and starting positions, from which r²SCAN relaxed it, with its middle held. A reconstruction may have been missed.", "The remaining notes are on the crystal's structure and ground state.", "In a wide-gap oxide of Ti, V, Nb, Ta, Mo or W, the gap in r²SCAN is typically 0 to 15% below the measured edge of absorption, by our tests."], "structure": {"cell": {"a": 8.296, "c": 23.272}, "sites": [["Ba", "3a", 0, 0, 0], ["Ti", "6c", 0, 0, 0.151], ["Ti", "6c", 0, 0, 0.3521], ["P", "18f", 0.0002, 0.283, 0.7488], ["O", "18f", 0.0091, 0.1893, 0.0954], ["O", "18f", 0.0324, 0.8304, 0.1961], ["O", "18f", 0.0668, 0.2156, 0.3971], ["O", "18f", 0.0797, 0.2203, 0.6997]], "relaxed_in": "r²SCAN", "starting_structure": "a calculated one from the Materials Cloud three-dimensional crystals database, as copied in the data set Massive Atomic Diversity", "slab": {"atoms": 105, "thickness_A": 20.6, "surface_cell": {"a": 8.3, "b": 9.12, "gamma": 117.1}}}, "values": {"surface_energy_J_per_m2": 1.3, "ionisation_energy_eV": 10.26, "electron_affinity_eV": 6.9, "ionisation_energy_hse06_eV": 11.23, "electron_affinity_hse06_eV": 6.58, "gap_at_face_eV": 1.6, "filled_surface_states_above_valence_top_eV": 1.76, "tensile_surface_stress_averaged_over_directions_N_per_m": 0.1, "outer_atoms_move_out_from_slab_middle_A": {"O": 0.1}}, "ground_state": {"method": "r²SCAN", "program": "dft", "energy_above_hull_meV_per_atom": 0, "magnetic_order": "none"}, "run_times": {"this_property": ["The learned potential PET-OMat, first guess at the structure, which DFT may not use (35 atoms): 9 s on 4 vCPUs (Intel Xeon).", "The learned potential PET-OMat, screening and relaxations of candidate slabs, 5 runs: from 3.3 min (at most 128 atoms, 1 face) to 23 min (at most 200 atoms, 6 faces) on 16 vCPUs, summing to 57 min.", "r²SCAN relaxation in a fixed cell, 6 runs (4 k-points, cell with vacuum): from 26 s (70 atoms, 8 steps) to 2.0 min (175 atoms, 8 steps) on 16 vCPUs (AMD EPYC), summing to 6.1 min.", "r²SCAN single point, 12 runs: from 10 s (70 atoms, 4 k-points, cell with vacuum) to 6.5 min (105 atoms, 42 k-points, cell with vacuum) on 16 vCPUs (AMD EPYC), summing to 14 min.", "r²SCAN single point, 4 runs (35 atoms, 36 k-points): 29 to 40 s each on 4 vCPUs (AMD EPYC), summing to 2.3 min.", "r²SCAN single point with band energies, 3 runs (cell with vacuum): from 36 s (105 atoms, 9 k-points, bands at 8 k-points) to 3.5 min (175 atoms, 6 k-points, bands at 17 k-points) on 16 vCPUs (AMD EPYC), summing to 5.2 min.", "r²SCAN single point with band energies (35 atoms, 16 k-points, bands at 1 k-point): 10 s on 4 vCPUs (AMD EPYC).", "HSE06 single point with band energies (35 atoms, 16 k-points, bands at 3 k-points): 38 s on 16 vCPUs (AMD EPYC).", "HSE06 single point, 3 runs (cell with vacuum): from 43 s (70 atoms, 4 k-points) to 1.8 min (105 atoms, 2 k-points) on 16 vCPUs (AMD EPYC), summing to 3.9 min.", "Together these used 23 vCPU-hours.", "These runs were for 4 cuts of its faces together."]}}